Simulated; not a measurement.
{"formula": "Ni2Ge", "space_group": "Pnma", "property": "core-level shift in X-ray photoemission", "of": {"line": "Ge 3d", "reference": "germanium, in space group 227"}, "method": {"name": "r²SCAN without spin–orbit coupling, with a core electron lifted to the Fermi level on one atom in a supercell of 48 atoms, and the valence electrons relaxed (ΔSCF). Our own script subtracts the reference crystal's result", "program": "VASP 6.6.1, with our DFT code and pydefect 0.10.1 for a charged supercell's images", "known_error": "In our tests on 43 lines of metals it missed the measured shifts by 0.3 eV on average, and Pd's and Pt's in intermetallics were about 0.6 too high."}, "notes": ["The reference is counted from its valence band's top, so the shift is higher than it would be from its Fermi level, by up to its gap. The reference's hole is corrected for its periodic images, and that is subtracted with it.", "A positive shift is a higher binding energy than the reference's. The initial-state part is from the level's depth in the ground state, and the screening part is positive where the hole is screened less well than in the reference. Satellites, vibrations and surfaces are left out.", "The level's depth is from the crystal's own cell, and the screening part from two runs of the supercell with the same settings, with the hole and without. There the hole's atom is a species of its own, and the others may have softer PAW files.", "The reference was calculated at its measured structure."], "structure": {"cell": {"a": 5.096, "b": 3.788, "c": 7.183}, "sites": [["Ni", "4c", 0.0437, 0.25, 0.2072], ["Ni", "4c", 0.171, 0.25, 0.5604], ["Ge", "4c", 0.2124, 0.25, 0.8867]], "relaxed_in": "r²SCAN", "starting_structure": "a calculated one from the Materials Project"}, "values": {"binding_energy_from_the_fermi_level_eV": 29.05, "binding_energy_shift_eV": -0.31, "initial_state_part_eV": 0.03, "screening_part_eV": -0.34, "counted_from": "the Fermi level", "reference_counted_from": "the valence band's top"}, "ground_state": {"method": "r²SCAN", "program": "our DFT code", "energy_above_hull_meV_per_atom": 3, "magnetic_order": "none"}, "run_times": {"this_property": ["Our DFT code, r²SCAN DFPT permittivity and Born charges with their ground state (2 atoms, 9×9×9 k-mesh, further k-points of its own for the field's response): 6 s on 4 vCPUs (AMD EPYC).", "pydefect, image-charge correction: 3 s on 4 vCPUs (AMD EPYC).", "Its runs, timed or not, include those on its reference."]}}